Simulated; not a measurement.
{"formula": "HgAl2Br8", "space_group": "C2/m", "property": "band gap", "method": {"name": "HSE06, without phonons or spin–orbit coupling, but for the values that name the coupling", "program": "dft", "known_error": "In our tests on 150 semiconductors to which it gave 1 to 4 eV, HSE06 missed the measured gap by 0.3 eV on average, and was up to about 1 eV too narrow in ionic ones."}, "notes": ["The change that spin–orbit coupling makes to the gap is from HSE06 made self-consistent with it."], "caution": "The crystal's structure or ground state is in some doubt; see the notes after the results.", "structure": {"cell": {"a": 13.644, "b": 7.986, "c": 6.417, "beta": 93.34}, "sites": [["Hg", "2a", 0, 0, 0], ["Al", "4i", 0.1798, 0, 0.6273], ["Br", "4i", 0.1792, 0, 0.266], ["Br", "4i", 0.3385, 0, 0.7516], ["Br", "8j", 0.091, 0.2299, 0.7462]], "relaxed_in": "r²SCAN+rVV10", "starting_structure": "a calculated one from the Open Quantum Materials Database"}, "values": {"band_gap_eV": 3.18, "gap_type": "direct", "valence_top_at": "Γ", "conduction_bottom_at": "Γ", "least_direct_gap_eV": 3.18, "band_gap_with_spin_orbit_eV": 3.14, "least_direct_gap_with_spin_orbit_eV": 3.14}, "ground_state": {"method": "r²SCAN+rVV10", "program": "dft", "energy_above_hull_meV_per_atom": 12, "band_gap_eV": 2.43, "band_gap_with_spin_orbit_eV": 2.4, "magnetic_order": "none"}, "notes_on_the_results": {"notes": ["The remaining notes are on the crystal's structure and ground state.", "The crystal's relaxation moved far from the starting structure.", "Another structure of this formula, one built by analogy with a form of CdAl₂Cl₈, in space group Pc, lies 8 meV per atom below the crystal."]}, "run_times": {"this_property": ["HSE06 single point with band energies (11 atoms, 36 k-points, bands at 4 k-points): 16 s on 16 vCPUs (AMD EPYC).", "HSE06 single point (11 atoms, 18 k-points): 9 s on 16 vCPUs (AMD EPYC).", "HSE06+SOC single point (11 atoms, 18 k-points): 42 s on 16 vCPUs (Intel Xeon).", "Together these used 18 vCPU-minutes."]}}